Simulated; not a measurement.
{"formula": "NaLi3Pb2O6", "space_group": "C2/m", "property": "band gap", "method": {"name": "HSE06, without phonons or spin–orbit coupling, but for the values that name the coupling", "program": "dft", "known_error": "In our tests on 150 semiconductors to which it gave 1 to 4 eV, HSE06 missed the measured gap by 0.3 eV on average, and was up to about 1 eV too narrow in ionic ones."}, "notes": ["The change that spin–orbit coupling makes to the gap is from HSE06 made self-consistent with it.", "Coordinates of k are in the reciprocal axes of the conventional cell."], "structure": {"cell": {"a": 5.511, "b": 9.666, "c": 5.499, "beta": 109.92}, "sites": [["Na", "2a", 0, 0, 0], ["Li", "2d", 0, 0.5, 0.5], ["Li", "4g", 0, 0.3331, 0], ["Pb", "4h", 0, 0.1666, 0.5], ["O", "4i", 0.2485, 0, 0.7229], ["O", "8j", 0.2447, 0.1789, 0.2577]], "relaxed_in": "r²SCAN", "starting_structure": "a calculated one from the Open Quantum Materials Database"}, "values": {"band_gap_eV": 2.85, "gap_type": "indirect", "valence_top_at": "zone-boundary point k = (0, 0, 0.5)", "conduction_bottom_at": "Γ", "least_direct_gap_eV": 2.98, "least_direct_gap_at": "Γ", "band_gap_with_spin_orbit_eV": 2.86, "least_direct_gap_with_spin_orbit_eV": 2.98}, "ground_state": {"method": "r²SCAN", "program": "dft", "energy_above_hull_meV_per_atom": 16, "band_gap_eV": 2.03, "band_gap_with_spin_orbit_eV": 2.03, "magnetic_order": "none"}, "run_times": {"this_property": ["HSE06 single point with band energies, 2 runs (12 atoms): 12 s (3×3×3 k-mesh, bands at 1 k-point) and 22 s (80 k-points, bands at 5 k-points) on 16 vCPUs.", "HSE06+SOC single point with band energies (12 atoms, 3×3×3 k-mesh, bands at 1 k-point): 34 s on 16 vCPUs (Intel Xeon).", "Together these used 18 vCPU-minutes."]}}